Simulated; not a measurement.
{"material": "amorphous La₀.₈B₀.₂O₁.₅ on 4H-SiC", "family": "amorphous insulators on GaN and silicon carbide", "design": {"channel": "4H-SiC", "host": "La", "guest": "B", "share": 0.2, "nitrogen": 0}, "what": "one periodic stack of amorphous La₀.₈B₀.₂O₁.₅ and 4H-SiC(0001), with two interfaces", "formula": "La29B7C120H24O66Si120", "method": "Quenched from the melt with the learned potential PET-MAD, and partly relaxed in r²SCAN with the channel's inner planes held. The barriers use this stack's line-up, HSE06 edges for the channel, and dielectric-dependent PBE0 edges for the vibrating glass. The channel is two mirrored halves, whose backs are capped with hydrogen and face each other across a gap.", "check_against_measurements": {"summary": "Barriers for holes were compared with 18 photoemission values from three groups, mostly of simple oxides on GaN. A change of insulator within one group's values was 0.63 eV off, against 1.03 eV for predicting no change, but among the metal oxides alone it was hardly better than predicting no change. Barriers for electrons failed the same check (1.6 eV off, no better than no change), and oxynitrides, the interface's own dipole and the other properties are unchecked.", "properties": {"barrier for holes": {"bar": "missed, with an error in a change of 0.63 eV, where 0.5 was allowed and predicting no change gives 1.03", "least_change_taken_as_resolved": "0.65 eV"}}, "failed": {"barrier for electrons": "an error in a change of 1.63 eV, against a bar of 0.50 and 1.60 for predicting no change"}}, "caveats": ["The hybrid's gaps of these glasses can miss those of real films by about 2 eV either way. Silica's is 9.9 eV against a measured 8.9 (Afanas'ev and Stesmans, 2000), and MgO's barriers on GaN are 2.3 eV for holes and 0.1 for electrons, against a measured 1.2 and 2.8 (Supardan and colleagues, 2019)."], "caution": "Some of these results are doubtful; see the notes after them.", "quench_ps": 13.8, "barriers_ev": {"electrons": 0.053, "holes": 2.445}, "r2scan_gap_at_one_k_point_ev": 2.023, "largest_force_left_ev_angstrom": 0.115, "structure_from_learned_potential": {"lattice_angstrom": [[9.228, 5.328, 0.0], [-9.228, 5.328, 0.0], [0.0, 0.0, 45.993]], "sites_fractional": [["Si", 0.003, 0.5038, 0.5958], ["Si", 0.1641, 0.8377, 0.5964], ["Si", 0.9981, 0.0033, 0.5956], ["Si", 0.1568, 0.3361, 0.5961], ["Si", 0.3381, 0.6656, 0.5952], ["Si", 0.3321, 0.1703, 0.5969], ["Si", 0.5038, 0.5007, 0.5948], ["Si", 0.6679, 0.8318, 0.5954], ["Si", 0.4949, 0.9996, 0.597], ["Si", 0.669, 0.3378, 0.5971], ["Si", 0.8317, 0.6731, 0.5933], ["Si", 0.8271, 0.1637, 0.5957], ["C", 0.1695, 0.6702, 0.5829], ["C", 0.331, 0.0026, 0.5826], ["C", 0.1652, 0.1718, 0.5831], ["C", 0.3311, 0.4961, 0.5822], ["C", 0.5023, 0.836, 0.5828], ["C", 0.5015, 0.333, 0.5823], ["C", 0.6652, 0.6679, 0.5802], ["C", 0.831, 0.0006, 0.5819], ["C", 0.6631, 0.1677, 0.5831], ["C", 0.8357, 0.5049, 0.5832], ["C", 0.9997, 0.8372, 0.5815], ["C", 0.9931, 0.3334, 0.582], ["Si", 0.1672, 0.6675, 0.5414], ["Si", 0.333, 0.0006, 0.5415], ["Si", 0.1668, 0.168, 0.5416], ["Si", 0.3327, 0.4987, 0.5411], ["Si", 0.5006, 0.8341, 0.5414], ["Si", 0.5001, 0.3326, 0.5413], ["Si", 0.6662, 0.667, 0.5401], ["Si", 0.8327, 1.0, 0.541], ["Si", 0.6655, 0.1667, 0.5416], ["Si", 0.8337, 0.5005, 0.5413], ["Si", 0.0004, 0.8343, 0.5408], ["Si", 0.9987, 0.3331, 0.5409], ["C", 0.1667, 0.5, 0.5275], ["C", 0.3333, 0.8333, 0.5275], ["C", 0.1667, 1.0, 0.5275], ["C", 0.3333, 0.3333, 0.5275], ["C", 0.5, 0.6667, 0.5275], ["C", 0.5, 0.1667, 0.5275], ["C", 0.6667, 0.5, 0.5275], ["C", 0.8333, 0.8333, 0.5275], ["C", 0.6667, 1.0, 0.5275], ["C", 0.8333, 0.3333, 0.5275], ["C", 0.0, 0.6667, 0.5275], ["C", 0.0, 0.1667, 0.5275], ["Si", 0.1667, 0.5, 0.4863], ["Si", 0.3333, 0.8333, 0.4863], ["Si", 0.1667, 1.0, 0.4863], ["Si", 0.3333, 0.3333, 0.4863], ["Si", 0.5, 0.6667, 0.4863], ["Si", 0.5, 0.1667, 0.4863], ["Si", 0.6667, 0.5, 0.4863], ["Si", 0.8333, 0.8333, 0.4863], ["Si", 0.6667, 1.0, 0.4863], ["Si", 0.8333, 0.3333, 0.4863], ["Si", 0.0, 0.6667, 0.4863], ["Si", 0.0, 0.1667, 0.4863], ["C", 0.1667, 0.6667, 0.4726], ["C", 0.3333, 0.0, 0.4726], ["C", 0.1667, 0.1667, 0.4726], ["C", 0.3333, 0.5, 0.4726], ["C", 0.5, 0.8333, 0.4726], ["C", 0.5, 0.3333, 0.4726], ["C", 0.6667, 0.6667, 0.4726], ["C", 0.8333, 0.0, 0.4726], ["C", 0.6667, 0.1667, 0.4726], ["C", 0.8333, 0.5, 0.4726], ["C", 0.0, 0.8333, 0.4726], ["C", 0.0, 0.3333, 0.4726], ["Si", 0.1667, 0.6667, 0.4316], ["Si", 0.3333, 0.0, 0.4316], ["Si", 0.1667, 0.1667, 0.4316], ["Si", 0.3333, 0.5, 0.4316], ["Si", 0.5, 0.8333, 0.4316], ["Si", 0.5, 0.3333, 0.4316], ["Si", 0.6667, 0.6667, 0.4316], ["Si", 0.8333, 0.0, 0.4316], ["Si", 0.6667, 0.1667, 0.4316], ["Si", 0.8333, 0.5, 0.4316], ["Si", 0.0, 0.8333, 0.4316], ["Si", 0.0, 0.3333, 0.4316], ["C", 1.0, 0.5, 0.418], ["C", 0.1667, 0.8333, 0.418], ["C", 0.0, 0.0, 0.418], ["C", 0.1667, 0.3333, 0.418], ["C", 0.3333, 0.6667, 0.418], ["C", 0.3333, 0.1667, 0.418], ["C", 0.5, 0.5, 0.418], ["C", 0.6667, 0.8333, 0.418], ["C", 0.5, 1.0, 0.418], ["C", 0.6667, 0.3333, 0.418], ["C", 0.8333, 0.6667, 0.418], ["C", 0.8333, 0.1667, 0.418], ["Si", 1.0, 0.5, 0.3769], ["Si", 0.1667, 0.8333, 0.3769], ["Si", 0.0, 0.0, 0.3769], ["Si", 0.1667, 0.3333, 0.3769], ["Si", 0.3333, 0.6667, 0.3769], ["Si", 0.3333, 0.1667, 0.3769], ["Si", 0.5, 0.5, 0.3769], ["Si", 0.6667, 0.8333, 0.3769], ["Si", 0.5, 1.0, 0.3769], ["Si", 0.6667, 0.3333, 0.3769], ["Si", 0.8333, 0.6667, 0.3769], ["Si", 0.8333, 0.1667, 0.3769], ["C", 0.1667, 0.6667, 0.3631], ["C", 0.3333, 0.0, 0.3631], ["C", 0.1667, 0.1667, 0.3631], ["C", 0.3333, 0.5, 0.3631], ["C", 0.5, 0.8333, 0.3631], ["C", 0.5, 0.3333, 0.3631], ["C", 0.6667, 0.6667, 0.3631], ["C", 0.8333, 0.0, 0.3631], ["C", 0.6667, 0.1667, 0.3631], ["C", 0.8333, 0.5, 0.3631], ["C", 0.0, 0.8333, 0.3631], ["C", 0.0, 0.3333, 0.3631], ["H", 0.1667, 0.6667, 0.3399], ["H", 0.3333, 0.0, 0.3399], ["H", 0.1667, 0.1667, 0.3399], ["H", 0.3333, 0.5, 0.3399], ["H", 0.5, 0.8333, 0.3399], ["H", 0.5, 0.3333, 0.3399], ["H", 0.6667, 0.6667, 0.3399], ["H", 0.8333, 0.0, 0.3399], ["H", 0.6667, 0.1667, 0.3399], ["H", 0.8333, 0.5, 0.3399], ["H", 0.0, 0.8333, 0.3399], ["H", 0.0, 0.3333, 0.3399], ["Si", 0.9998, 0.5096, 0.0003], ["Si", 0.168, 0.8377, 0.9983], ["Si", 0.9979, 0.9984, 0.9981], ["Si", 0.172, 0.3316, 0.9986], ["Si", 0.3315, 0.666, 0.9987], ["Si", 0.34, 0.1692, 0.0], ["Si", 0.5036, 0.4968, 0.0001], ["Si", 0.6613, 0.8267, 0.9996], ["Si", 0.5078, 0.0031, 0.9993], ["Si", 0.6729, 0.3346, 0.0009], ["Si", 0.8296, 0.6662, 0.0004], ["Si", 0.8377, 0.1724, 0.9987], ["C", 0.169, 0.6717, 0.0129], ["C", 0.3369, 0.0005, 0.0126], ["C", 0.1673, 0.1641, 0.0126], ["C", 0.3355, 0.5001, 0.0124], ["C", 0.4983, 0.8316, 0.0131], ["C", 0.504, 0.333, 0.0143], ["C", 0.6651, 0.6654, 0.0143], ["C", 0.8317, 0.9998, 0.0117], ["C", 0.6716, 0.1679, 0.0139], ["C", 0.8341, 0.5031, 0.0147], ["C", 0.0002, 0.8342, 0.0126], ["C", 0.0053, 0.3392, 0.0119], ["Si", 0.1673, 0.668, 0.0544], ["Si", 0.3338, 0.9998, 0.0542], ["Si", 0.1665, 0.166, 0.0542], ["Si", 0.3336, 0.5001, 0.0542], ["Si", 0.4994, 0.8328, 0.0544], ["Si", 0.5006, 0.3333, 0.055], ["Si", 0.6662, 0.6664, 0.055], ["Si", 0.8329, 1.0, 0.0539], ["Si", 0.6676, 0.1666, 0.0548], ["Si", 0.8334, 0.5006, 0.0552], ["Si", 0.0004, 0.8338, 0.0542], ["Si", 0.001, 0.3344, 0.054], ["C", 0.1667, 0.5, 0.0683], ["C", 0.3333, 0.8333, 0.0683], ["C", 0.1667, 1.0, 0.0683], ["C", 0.3333, 0.3333, 0.0683], ["C", 0.5, 0.6667, 0.0683], ["C", 0.5, 0.1667, 0.0683], ["C", 0.6667, 0.5, 0.0683], ["C", 0.8333, 0.8333, 0.0683], ["C", 0.6667, 1.0, 0.0683], ["C", 0.8333, 0.3333, 0.0683], ["C", 0.0, 0.6667, 0.0683], ["C", 0.0, 0.1667, 0.0683], ["Si", 0.1667, 0.5, 0.1095], ["Si", 0.3333, 0.8333, 0.1095], ["Si", 0.1667, 1.0, 0.1095], ["Si", 0.3333, 0.3333, 0.1095], ["Si", 0.5, 0.6667, 0.1095], ["Si", 0.5, 0.1667, 0.1095], ["Si", 0.6667, 0.5, 0.1095], ["Si", 0.8333, 0.8333, 0.1095], ["Si", 0.6667, 1.0, 0.1095], ["Si", 0.8333, 0.3333, 0.1095], ["Si", 0.0, 0.6667, 0.1095], ["Si", 0.0, 0.1667, 0.1095], ["C", 0.1667, 0.6667, 0.1232], ["C", 0.3333, 0.0, 0.1232], ["C", 0.1667, 0.1667, 0.1232], ["C", 0.3333, 0.5, 0.1232], ["C", 0.5, 0.8333, 0.1232], ["C", 0.5, 0.3333, 0.1232], ["C", 0.6667, 0.6667, 0.1232], ["C", 0.8333, 0.0, 0.1232], ["C", 0.6667, 0.1667, 0.1232], ["C", 0.8333, 0.5, 0.1232], ["C", 0.0, 0.8333, 0.1232], ["C", 0.0, 0.3333, 0.1232], ["Si", 0.1667, 0.6667, 0.1642], ["Si", 0.3333, 0.0, 0.1642], ["Si", 0.1667, 0.1667, 0.1642], ["Si", 0.3333, 0.5, 0.1642], ["Si", 0.5, 0.8333, 0.1642], ["Si", 0.5, 0.3333, 0.1642], ["Si", 0.6667, 0.6667, 0.1642], ["Si", 0.8333, 0.0, 0.1642], ["Si", 0.6667, 0.1667, 0.1642], ["Si", 0.8333, 0.5, 0.1642], ["Si", 0.0, 0.8333, 0.1642], ["Si", 0.0, 0.3333, 0.1642], ["C", 1.0, 0.5, 0.1778], ["C", 0.1667, 0.8333, 0.1778], ["C", 0.0, 0.0, 0.1778], ["C", 0.1667, 0.3333, 0.1778], ["C", 0.3333, 0.6667, 0.1778], ["C", 0.3333, 0.1667, 0.1778], ["C", 0.5, 0.5, 0.1778], ["C", 0.6667, 0.8333, 0.1778], ["C", 0.5, 1.0, 0.1778], ["C", 0.6667, 0.3333, 0.1778], ["C", 0.8333, 0.6667, 0.1778], ["C", 0.8333, 0.1667, 0.1778], ["Si", 1.0, 0.5, 0.219], ["Si", 0.1667, 0.8333, 0.219], ["Si", 0.0, 0.0, 0.219], ["Si", 0.1667, 0.3333, 0.219], ["Si", 0.3333, 0.6667, 0.219], ["Si", 0.3333, 0.1667, 0.219], ["Si", 0.5, 0.5, 0.219], ["Si", 0.6667, 0.8333, 0.219], ["Si", 0.5, 1.0, 0.219], ["Si", 0.6667, 0.3333, 0.219], ["Si", 0.8333, 0.6667, 0.219], ["Si", 0.8333, 0.1667, 0.219], ["C", 0.1667, 0.6667, 0.2327], ["C", 0.3333, 0.0, 0.2327], ["C", 0.1667, 0.1667, 0.2327], ["C", 0.3333, 0.5, 0.2327], ["C", 0.5, 0.8333, 0.2327], ["C", 0.5, 0.3333, 0.2327], ["C", 0.6667, 0.6667, 0.2327], ["C", 0.8333, 0.0, 0.2327], ["C", 0.6667, 0.1667, 0.2327], ["C", 0.8333, 0.5, 0.2327], ["C", 0.0, 0.8333, 0.2327], ["C", 0.0, 0.3333, 0.2327], ["H", 0.1667, 0.6667, 0.256], ["H", 0.3333, 0.0, 0.256], ["H", 0.1667, 0.1667, 0.256], ["H", 0.3333, 0.5, 0.256], ["H", 0.5, 0.8333, 0.256], ["H", 0.5, 0.3333, 0.256], ["H", 0.6667, 0.6667, 0.256], ["H", 0.8333, 0.0, 0.256], ["H", 0.6667, 0.1667, 0.256], ["H", 0.8333, 0.5, 0.256], ["H", 0.0, 0.8333, 0.256], ["H", 0.0, 0.3333, 0.256], ["La", 0.6874, 0.879, 0.7074], ["O", 0.9538, 0.0236, 0.7014], ["La", 0.7138, 0.0668, 0.7943], ["O", 0.6398, 0.7061, 0.7486], ["O", 0.5698, 0.8723, 0.9026], ["O", 0.8847, 0.8549, 0.8971], ["La", 0.5016, 0.7739, 0.8558], ["O", 0.619, 0.4109, 0.7865], ["O", 0.5254, 0.5078, 0.6296], ["O", 0.1665, 0.5157, 0.6734], ["La", 0.3309, 0.2119, 0.8025], ["La", 0.8247, 0.2444, 0.8676], ["O", 0.0821, 0.1556, 0.8001], ["O", 0.8529, 0.1863, 0.9626], ["B", 0.5355, 0.7031, 0.7668], ["B", 0.7412, 0.7408, 0.6451], ["O", 0.8206, 0.6874, 0.6293], ["O", 0.2814, 0.6657, 0.8264], ["O", 0.9623, 0.5808, 0.7217], ["La", 0.189, 0.1292, 0.9304], ["O", 0.1936, 0.8333, 0.8884], ["La", 0.2274, 0.3656, 0.8698], ["O", 0.8169, 0.6632, 0.9651], ["La", 0.4981, 0.4156, 0.7312], ["O", 0.6807, 0.3741, 0.6993], ["O", 0.6841, 0.3501, 0.6329], ["B", 0.0315, 0.734, 0.719], ["O", 0.9913, 0.9961, 0.9618], ["O", 0.4028, 0.1068, 0.9111], ["O", 0.9955, 0.5327, 0.9647], ["La", 0.9776, 0.9775, 0.842], ["O", 0.029, 0.3879, 0.8411], ["O", 0.3541, 0.178, 0.9645], ["O", 0.6453, 0.8064, 0.9638], ["O", 0.0146, 0.5039, 0.6322], ["O", 0.6962, 0.6016, 0.8979], ["O", 0.2184, 0.9591, 0.8163], ["La", 0.3455, 0.4254, 0.6611], ["O", 0.4967, 0.9606, 0.8328], ["O", 0.9371, 0.3178, 0.6684], ["La", 0.3296, 0.8505, 0.7937], ["O", 0.3563, 0.3656, 0.9099], ["O", 0.1553, 0.8416, 0.6317], ["O", 0.4128, 0.5301, 0.7054], ["O", 0.6883, 0.3372, 0.9659], ["O", 0.3313, 0.1782, 0.6325], ["La", 0.4637, 0.6109, 0.9306], ["O", 0.7926, 0.0704, 0.746], ["O", 0.9938, 0.0055, 0.6305], ["O", 0.3548, 0.236, 0.6902], ["O", 0.4804, 0.9928, 0.6325], ["La", 0.8512, 0.2898, 0.7229], ["O", 0.6184, 0.2821, 0.8569], ["La", 0.5597, 0.3377, 0.9306], ["La", 0.0907, 0.6312, 0.8593], ["O", 0.897, 0.6235, 0.8257], ["O", 0.1789, 0.3231, 0.9626], ["O", 0.1291, 0.3499, 0.6322], ["B", 0.7666, 0.7368, 0.8851], ["La", 0.3013, 0.782, 0.6613], ["La", 0.0419, 0.3935, 0.936], ["B", 0.0656, 0.4248, 0.6515], ["O", 0.4298, 0.8167, 0.7048], ["La", 0.7853, 0.9875, 0.9328], ["La", 0.6532, 0.4977, 0.842], ["La", 0.1764, 0.4463, 0.7973], ["O", 0.7226, 0.7492, 0.857], ["O", 0.6823, 0.8139, 0.6313], ["O", 0.1921, 0.1298, 0.863], ["O", 0.7838, 0.331, 0.7728], ["La", 0.9159, 0.6119, 0.7758], ["O", 0.8108, 0.0545, 0.8381], ["O", 0.0357, 0.8173, 0.7418], ["O", 0.1657, 0.843, 0.9618], ["O", 0.5578, 0.8219, 0.7835], ["O", 0.7207, 0.1122, 0.6806], ["O", 0.0772, 0.3464, 0.7433], ["O", 0.5251, 0.007, 0.964], ["La", 0.3699, 0.0553, 0.8633], ["O", 0.3033, 0.2404, 0.7558], ["O", 0.975, 0.2036, 0.9002], ["O", 0.8115, 0.1459, 0.6311], ["B", 0.6442, 0.2974, 0.7813], ["O", 0.0823, 0.7821, 0.691], ["La", 0.8533, 0.5532, 0.669], ["La", 0.0506, 0.1084, 0.7467], ["La", 0.3623, 0.8775, 0.9304], ["O", 0.3225, 0.6616, 0.9623], ["O", 0.7431, 0.7216, 0.6741], ["La", 0.2501, 0.5883, 0.7253], ["O", 0.5091, 0.4863, 0.9645], ["O", 0.1355, 0.6239, 0.7741], ["O", 0.3961, 0.5812, 0.7666], ["O", 0.5372, 0.1549, 0.7834], ["O", 0.3526, 0.6557, 0.63], ["O", 0.3934, 0.4311, 0.8304], ["B", 0.8211, 0.1858, 0.6594], ["La", 0.1114, 0.0101, 0.6694], ["O", 0.9372, 0.4805, 0.8972], ["La", 0.5212, 0.1874, 0.6667], ["La", 0.9566, 0.69, 0.93], ["O", 0.3009, 0.5993, 0.8889]]}, "structure_after_r2scan": {"lattice_angstrom": [[9.228, 5.328, 0.0], [-9.228, 5.328, 0.0], [0.0, 0.0, 45.993]], "sites_fractional": [["Si", 0.0025, 0.5015, 0.596], ["Si", 0.1635, 0.8355, 0.5967], ["Si", 0.9977, 0.0013, 0.5958], ["Si", 0.1559, 0.3334, 0.596], ["Si", 0.3378, 0.6632, 0.5955], ["Si", 0.3316, 0.1688, 0.597], ["Si", 0.5037, 0.4992, 0.5951], ["Si", 0.6681, 0.8299, 0.5959], ["Si", 0.4943, 0.9971, 0.5972], ["Si", 0.6684, 0.3356, 0.5972], ["Si", 0.8316, 0.6708, 0.5935], ["Si", 0.8261, 0.1609, 0.5958], ["C", 0.1691, 0.6682, 0.5833], ["C", 0.3305, 0.0008, 0.5828], ["C", 0.1647, 0.1698, 0.5832], ["C", 0.3307, 0.4943, 0.5824], ["C", 0.5021, 0.8339, 0.5831], ["C", 0.5011, 0.3318, 0.5825], ["C", 0.6651, 0.6662, 0.5805], ["C", 0.8308, 0.9987, 0.5821], ["C", 0.6626, 0.1656, 0.5833], ["C", 0.8355, 0.5029, 0.5834], ["C", 0.9993, 0.8352, 0.5817], ["C", 0.9922, 0.3313, 0.5822], ["Si", 0.1672, 0.6673, 0.5416], ["Si", 0.3329, 0.0003, 0.5416], ["Si", 0.1667, 0.1677, 0.5416], ["Si", 0.3326, 0.4982, 0.5412], ["Si", 0.5008, 0.8339, 0.5415], ["Si", 0.5001, 0.3324, 0.5414], ["Si", 0.6662, 0.6668, 0.5403], ["Si", 0.8325, 0.9995, 0.5411], ["Si", 0.6653, 0.1662, 0.5417], ["Si", 0.8337, 0.5002, 0.5413], ["Si", 0.0003, 0.834, 0.5409], ["Si", 0.9985, 0.3327, 0.541], ["C", 0.1667, 0.5, 0.5275], ["C", 0.3333, 0.8333, 0.5275], ["C", 0.1667, 1.0, 0.5275], ["C", 0.3333, 0.3333, 0.5275], ["C", 0.5, 0.6667, 0.5275], ["C", 0.5, 0.1667, 0.5275], ["C", 0.6667, 0.5, 0.5275], ["C", 0.8333, 0.8333, 0.5275], ["C", 0.6667, 1.0, 0.5275], ["C", 0.8333, 0.3333, 0.5275], ["C", 0.0, 0.6667, 0.5275], ["C", 0.0, 0.1667, 0.5275], ["Si", 0.1667, 0.5, 0.4863], ["Si", 0.3333, 0.8333, 0.4863], ["Si", 0.1667, 1.0, 0.4863], ["Si", 0.3333, 0.3333, 0.4863], ["Si", 0.5, 0.6667, 0.4863], ["Si", 0.5, 0.1667, 0.4863], ["Si", 0.6667, 0.5, 0.4863], ["Si", 0.8333, 0.8333, 0.4863], ["Si", 0.6667, 1.0, 0.4863], ["Si", 0.8333, 0.3333, 0.4863], ["Si", 0.0, 0.6667, 0.4863], ["Si", 0.0, 0.1667, 0.4863], ["C", 0.1667, 0.6667, 0.4726], ["C", 0.3333, 0.0, 0.4726], ["C", 0.1667, 0.1667, 0.4726], ["C", 0.3333, 0.5, 0.4726], ["C", 0.5, 0.8333, 0.4726], ["C", 0.5, 0.3333, 0.4726], ["C", 0.6667, 0.6667, 0.4726], ["C", 0.8333, 0.0, 0.4726], ["C", 0.6667, 0.1667, 0.4726], ["C", 0.8333, 0.5, 0.4726], ["C", 0.0, 0.8333, 0.4726], ["C", 0.0, 0.3333, 0.4726], ["Si", 0.1667, 0.6667, 0.4316], ["Si", 0.3333, 0.0, 0.4316], ["Si", 0.1667, 0.1667, 0.4316], ["Si", 0.3333, 0.5, 0.4316], ["Si", 0.5, 0.8333, 0.4316], ["Si", 0.5, 0.3333, 0.4316], ["Si", 0.6667, 0.6667, 0.4316], ["Si", 0.8333, 0.0, 0.4316], ["Si", 0.6667, 0.1667, 0.4316], ["Si", 0.8333, 0.5, 0.4316], ["Si", 0.0, 0.8333, 0.4316], ["Si", 0.0, 0.3333, 0.4316], ["C", 1.0, 0.5, 0.418], ["C", 0.1667, 0.8333, 0.418], ["C", 0.0, 0.0, 0.418], ["C", 0.1667, 0.3333, 0.418], ["C", 0.3333, 0.6667, 0.418], ["C", 0.3333, 0.1667, 0.418], ["C", 0.5, 0.5, 0.418], ["C", 0.6667, 0.8333, 0.418], ["C", 0.5, 1.0, 0.418], ["C", 0.6667, 0.3333, 0.418], ["C", 0.8333, 0.6667, 0.418], ["C", 0.8333, 0.1667, 0.418], ["Si", 1.0, 0.5, 0.3769], ["Si", 0.1667, 0.8333, 0.3769], ["Si", 0.0, 0.0, 0.3769], ["Si", 0.1667, 0.3333, 0.3769], ["Si", 0.3333, 0.6667, 0.3769], ["Si", 0.3333, 0.1667, 0.3769], ["Si", 0.5, 0.5, 0.3769], ["Si", 0.6667, 0.8333, 0.3769], ["Si", 0.5, 1.0, 0.3769], ["Si", 0.6667, 0.3333, 0.3769], ["Si", 0.8333, 0.6667, 0.3769], ["Si", 0.8333, 0.1667, 0.3769], ["C", 0.1667, 0.6667, 0.3631], ["C", 0.3333, 0.0, 0.3631], ["C", 0.1667, 0.1667, 0.3631], ["C", 0.3333, 0.5, 0.3631], ["C", 0.5, 0.8333, 0.3631], ["C", 0.5, 0.3333, 0.3631], ["C", 0.6667, 0.6667, 0.3631], ["C", 0.8333, 0.0, 0.3631], ["C", 0.6667, 0.1667, 0.3631], ["C", 0.8333, 0.5, 0.3631], ["C", 0.0, 0.8333, 0.3631], ["C", 0.0, 0.3333, 0.3631], ["H", 0.1667, 0.6667, 0.3399], ["H", 0.3333, 0.0, 0.3399], ["H", 0.1667, 0.1667, 0.3399], ["H", 0.3333, 0.5, 0.3399], ["H", 0.5, 0.8333, 0.3399], ["H", 0.5, 0.3333, 0.3399], ["H", 0.6667, 0.6667, 0.3399], ["H", 0.8333, 0.0, 0.3399], ["H", 0.6667, 0.1667, 0.3399], ["H", 0.8333, 0.5, 0.3399], ["H", 0.0, 0.8333, 0.3399], ["H", 0.0, 0.3333, 0.3399], ["Si", 0.9999, 0.5072, 0.0004], ["Si", 0.1667, 0.8356, 0.9986], ["Si", 0.9977, 0.9971, 0.9991], ["Si", 0.1722, 0.3317, 0.9988], ["Si", 0.3314, 0.6651, 0.9997], ["Si", 0.3386, 0.1676, 0.0004], ["Si", 0.5044, 0.4953, 0.0004], ["Si", 0.6591, 0.8243, 0.0003], ["Si", 0.5048, 0.0017, 1.0], ["Si", 0.6729, 0.3337, 0.0008], ["Si", 0.8309, 0.6665, 0.0006], ["Si", 0.8334, 0.1654, 0.999], ["C", 0.168, 0.6696, 0.0133], ["C", 0.3349, 0.9992, 0.013], ["C", 0.167, 0.1642, 0.0128], ["C", 0.336, 0.4992, 0.0127], ["C", 0.4976, 0.8313, 0.0137], ["C", 0.5036, 0.3312, 0.0144], ["C", 0.6654, 0.664, 0.0145], ["C", 0.8305, 0.9966, 0.0124], ["C", 0.6703, 0.1665, 0.014], ["C", 0.8343, 0.5022, 0.0146], ["C", 0.0004, 0.8335, 0.0131], ["C", 0.0029, 0.3356, 0.0116], ["Si", 0.1671, 0.6677, 0.0545], ["Si", 0.3333, 0.9995, 0.0543], ["Si", 0.1665, 0.166, 0.0543], ["Si", 0.3338, 0.4999, 0.0543], ["Si", 0.4992, 0.8327, 0.0546], ["Si", 0.5007, 0.3329, 0.0549], ["Si", 0.6662, 0.666, 0.055], ["Si", 0.8325, 0.9991, 0.0542], ["Si", 0.6673, 0.1664, 0.0547], ["Si", 0.8334, 0.5005, 0.055], ["Si", 0.0004, 0.8335, 0.0544], ["Si", 0.0005, 0.3338, 0.0539], ["C", 0.1667, 0.5, 0.0683], ["C", 0.3333, 0.8333, 0.0683], ["C", 0.1667, 1.0, 0.0683], ["C", 0.3333, 0.3333, 0.0683], ["C", 0.5, 0.6667, 0.0683], ["C", 0.5, 0.1667, 0.0683], ["C", 0.6667, 0.5, 0.0683], ["C", 0.8333, 0.8333, 0.0683], ["C", 0.6667, 1.0, 0.0683], ["C", 0.8333, 0.3333, 0.0683], ["C", 0.0, 0.6667, 0.0683], ["C", 0.0, 0.1667, 0.0683], ["Si", 0.1667, 0.5, 0.1095], ["Si", 0.3333, 0.8333, 0.1095], ["Si", 0.1667, 1.0, 0.1095], ["Si", 0.3333, 0.3333, 0.1095], ["Si", 0.5, 0.6667, 0.1095], ["Si", 0.5, 0.1667, 0.1095], ["Si", 0.6667, 0.5, 0.1095], ["Si", 0.8333, 0.8333, 0.1095], ["Si", 0.6667, 1.0, 0.1095], ["Si", 0.8333, 0.3333, 0.1095], ["Si", 0.0, 0.6667, 0.1095], ["Si", 0.0, 0.1667, 0.1095], ["C", 0.1667, 0.6667, 0.1232], ["C", 0.3333, 0.0, 0.1232], ["C", 0.1667, 0.1667, 0.1232], ["C", 0.3333, 0.5, 0.1232], ["C", 0.5, 0.8333, 0.1232], ["C", 0.5, 0.3333, 0.1232], ["C", 0.6667, 0.6667, 0.1232], ["C", 0.8333, 0.0, 0.1232], ["C", 0.6667, 0.1667, 0.1232], ["C", 0.8333, 0.5, 0.1232], ["C", 0.0, 0.8333, 0.1232], ["C", 0.0, 0.3333, 0.1232], ["Si", 0.1667, 0.6667, 0.1642], ["Si", 0.3333, 0.0, 0.1642], ["Si", 0.1667, 0.1667, 0.1642], ["Si", 0.3333, 0.5, 0.1642], ["Si", 0.5, 0.8333, 0.1642], ["Si", 0.5, 0.3333, 0.1642], ["Si", 0.6667, 0.6667, 0.1642], ["Si", 0.8333, 0.0, 0.1642], ["Si", 0.6667, 0.1667, 0.1642], ["Si", 0.8333, 0.5, 0.1642], ["Si", 0.0, 0.8333, 0.1642], ["Si", 0.0, 0.3333, 0.1642], ["C", 1.0, 0.5, 0.1778], ["C", 0.1667, 0.8333, 0.1778], ["C", 0.0, 0.0, 0.1778], ["C", 0.1667, 0.3333, 0.1778], ["C", 0.3333, 0.6667, 0.1778], ["C", 0.3333, 0.1667, 0.1778], ["C", 0.5, 0.5, 0.1778], ["C", 0.6667, 0.8333, 0.1778], ["C", 0.5, 1.0, 0.1778], ["C", 0.6667, 0.3333, 0.1778], ["C", 0.8333, 0.6667, 0.1778], ["C", 0.8333, 0.1667, 0.1778], ["Si", 1.0, 0.5, 0.219], ["Si", 0.1667, 0.8333, 0.219], ["Si", 0.0, 0.0, 0.219], ["Si", 0.1667, 0.3333, 0.219], ["Si", 0.3333, 0.6667, 0.219], ["Si", 0.3333, 0.1667, 0.219], ["Si", 0.5, 0.5, 0.219], ["Si", 0.6667, 0.8333, 0.219], ["Si", 0.5, 1.0, 0.219], ["Si", 0.6667, 0.3333, 0.219], ["Si", 0.8333, 0.6667, 0.219], ["Si", 0.8333, 0.1667, 0.219], ["C", 0.1667, 0.6667, 0.2327], ["C", 0.3333, 0.0, 0.2327], ["C", 0.1667, 0.1667, 0.2327], ["C", 0.3333, 0.5, 0.2327], ["C", 0.5, 0.8333, 0.2327], ["C", 0.5, 0.3333, 0.2327], ["C", 0.6667, 0.6667, 0.2327], ["C", 0.8333, 0.0, 0.2327], ["C", 0.6667, 0.1667, 0.2327], ["C", 0.8333, 0.5, 0.2327], ["C", 0.0, 0.8333, 0.2327], ["C", 0.0, 0.3333, 0.2327], ["H", 0.1667, 0.6667, 0.256], ["H", 0.3333, 0.0, 0.256], ["H", 0.1667, 0.1667, 0.256], ["H", 0.3333, 0.5, 0.256], ["H", 0.5, 0.8333, 0.256], ["H", 0.5, 0.3333, 0.256], ["H", 0.6667, 0.6667, 0.256], ["H", 0.8333, 0.0, 0.256], ["H", 0.6667, 0.1667, 0.256], ["H", 0.8333, 0.5, 0.256], ["H", 0.0, 0.8333, 0.256], ["H", 0.0, 0.3333, 0.256], ["La", 0.6833, 0.8621, 0.7061], ["O", 0.9504, 0.0035, 0.7009], ["La", 0.7246, 0.049, 0.7944], ["O", 0.6359, 0.6881, 0.7488], ["O", 0.5632, 0.8492, 0.9037], ["O", 0.8752, 0.8242, 0.8978], ["La", 0.5072, 0.7594, 0.8569], ["O", 0.6097, 0.3814, 0.7869], ["O", 0.5248, 0.5062, 0.6301], ["O", 0.1638, 0.5066, 0.6736], ["La", 0.3173, 0.1735, 0.8023], ["La", 0.819, 0.2182, 0.8676], ["O", 0.0603, 0.1019, 0.7988], ["O", 0.8403, 0.1646, 0.9629], ["B", 0.5357, 0.6889, 0.7673], ["B", 0.7342, 0.7282, 0.645], ["O", 0.8201, 0.6817, 0.6297], ["O", 0.2862, 0.6378, 0.8274], ["O", 0.9664, 0.5636, 0.722], ["La", 0.1841, 0.1104, 0.9305], ["O", 0.1843, 0.8061, 0.8902], ["La", 0.2194, 0.3401, 0.8696], ["O", 0.8241, 0.6692, 0.9653], ["La", 0.4923, 0.4002, 0.7314], ["O", 0.678, 0.3627, 0.6999], ["O", 0.6825, 0.3454, 0.6332], ["B", 0.0282, 0.7161, 0.7196], ["O", 0.9915, 0.9949, 0.9628], ["O", 0.3945, 0.0883, 0.9118], ["O", 0.9989, 0.5282, 0.9647], ["La", 0.9693, 0.9345, 0.8411], ["O", 0.0223, 0.3597, 0.8398], ["O", 0.3503, 0.175, 0.9648], ["O", 0.6379, 0.8006, 0.9648], ["O", 0.0133, 0.4995, 0.6327], ["O", 0.6874, 0.5713, 0.8995], ["O", 0.2101, 0.922, 0.8182], ["La", 0.3417, 0.4134, 0.6605], ["O", 0.4894, 0.9396, 0.8353], ["O", 0.9333, 0.3106, 0.6685], ["La", 0.3339, 0.8242, 0.7952], ["O", 0.3476, 0.3444, 0.9101], ["O", 0.1546, 0.8371, 0.6323], ["O", 0.4047, 0.5124, 0.7055], ["O", 0.691, 0.3379, 0.9657], ["O", 0.3308, 0.1771, 0.6327], ["La", 0.4443, 0.5879, 0.9319], ["O", 0.7914, 0.0504, 0.7458], ["O", 0.9928, 0.0029, 0.6308], ["O", 0.3478, 0.2188, 0.6913], ["O", 0.4779, 0.9875, 0.6328], ["La", 0.8478, 0.2738, 0.723], ["O", 0.6114, 0.2584, 0.8605], ["La", 0.5554, 0.3238, 0.93], ["La", 0.0907, 0.6073, 0.8597], ["O", 0.8917, 0.6077, 0.8262], ["O", 0.1817, 0.3277, 0.9627], ["O", 0.1265, 0.3433, 0.6325], ["B", 0.7574, 0.7042, 0.8861], ["La", 0.3005, 0.7745, 0.6611], ["La", 0.0196, 0.3658, 0.9371], ["B", 0.0635, 0.4175, 0.6513], ["O", 0.4252, 0.8015, 0.7053], ["La", 0.7847, 0.9623, 0.9327], ["La", 0.6436, 0.4664, 0.8418], ["La", 0.1764, 0.4251, 0.7964], ["O", 0.7131, 0.7138, 0.8578], ["O", 0.6813, 0.8088, 0.6319], ["O", 0.1732, 0.0962, 0.8645], ["O", 0.7769, 0.3048, 0.7733], ["La", 0.9114, 0.5903, 0.7767], ["O", 0.8003, 0.0168, 0.8392], ["O", 0.0283, 0.7946, 0.7431], ["O", 0.1634, 0.8397, 0.9621], ["O", 0.5669, 0.8041, 0.786], ["O", 0.7202, 0.1007, 0.6809], ["O", 0.0712, 0.3306, 0.7442], ["O", 0.5163, 0.0056, 0.9648], ["La", 0.3604, 0.032, 0.8644], ["O", 0.2969, 0.2334, 0.7577], ["O", 0.9644, 0.1807, 0.9012], ["O", 0.8074, 0.1387, 0.6312], ["B", 0.6363, 0.2691, 0.7815], ["O", 0.0797, 0.7693, 0.692], ["La", 0.8497, 0.5414, 0.669], ["La", 0.0469, 0.0891, 0.7456], ["La", 0.3615, 0.8659, 0.9319], ["O", 0.3225, 0.6603, 0.9635], ["O", 0.731, 0.7032, 0.6741], ["La", 0.2434, 0.5738, 0.7247], ["O", 0.5122, 0.482, 0.9649], ["O", 0.1295, 0.6019, 0.7765], ["O", 0.3919, 0.5755, 0.7667], ["O", 0.5312, 0.1258, 0.7843], ["O", 0.3514, 0.65, 0.6303], ["O", 0.384, 0.3851, 0.8306], ["B", 0.8187, 0.1773, 0.6594], ["La", 0.1119, 0.9989, 0.6681], ["O", 0.9307, 0.4555, 0.8964], ["La", 0.5183, 0.1802, 0.6659], ["La", 0.9546, 0.6728, 0.9303], ["O", 0.2889, 0.571, 0.8892]]}, "definitions": "The barrier for holes is the channel's valence edge less the insulator's, and that for electrons is the insulator's conduction edge less the channel's. By our own rule, the glass's valence edge passes over one filled level for every 20 anions, which in oxides usually puts it 0.2 to 0.7 eV under the highest, and with nitrogen can put it further. Its conduction edge passes over up to as many empty levels that are spread over fewer than ten atoms.", "notes_on_the_results": {"known_limit": "Against 12 measured cases on GaN and SiC, ten of this method's conduction edges were within about 0.8 eV, as often high as low. MgO's was about 3 eV too low, and that of an oxide of Al and Ti 1.5 eV too high. So a change in the barrier for electrons between insulators was no better than predicting none. "}, "run_times": ["r²SCAN and HSE06 on the channel's crystal (8 atoms): 8 s on 16 vCPUs (Intel Xeon).", "melt, quench and vibrations of the glass with PET-MAD, 6 runs (100 atoms): 1,336 to 2,156 s each on 4 vCPUs (AMD EPYC).", "r²SCAN relaxation of the glass in the DFT code, 6 runs (100 atoms): 276 to 1,097 s each on 16 vCPUs (AMD EPYC, Intel Xeon).", "levels of the glass in the DFT code, once with HSE06 and twice with dielectric-dependent PBE0, 6 runs (100 atoms): 235 to 538 s each on 16 vCPUs (AMD EPYC, Intel Xeon).", "melt and quench of the insulator on the channel with PET-MAD, 10 runs (270 atoms): 1,146 to 1,769 s each on 16 vCPUs (AMD EPYC).", "r²SCAN relaxation of the stack in the DFT code, 10 runs (366 atoms): 271 to 1,052 s each on 16 vCPUs (AMD EPYC, Intel Xeon)."]}